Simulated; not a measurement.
{"series": "The Al–W system: Hall coefficients", "what_changes": "the structure, and the share of W where the formulas differ", "about": "These values are gathered from the members' own records, and the series may have further members that aren't given here. A pair of members is compared in the methods that have both. The methods disagree on it if two put it in opposite orders, each by more than any stated margin, and it's otherwise too close to tell if one is within that margin. Signs are counted likewise. A percentage is null where the mean size is within the margin. Agreement between methods doesn't show that they're right.", "quantities": [{"quantity": "the mean weak-field Hall coefficient at 295 K, for equal mean free paths, in 1e-10 m³/C", "methods_and_checks": ["Plane-wave PAW DFT, on perfect crystals at zero pressure, some of which may really be disordered, or stable only at another pressure or temperature. The main method is r²SCAN. Every method takes the main one's 0 K lattice. The transport is semiclassical, and the scattering isn't calculated: all states are assumed to have equal paths. The mean is a third of the Hall tensor's trace, and is negative for electrons. Our Hall coefficients missed their lab check, which was fixed beforehand for equal paths. In 15 nonmagnetic compounds at room temperature, two of them silicides and none an aluminide, the main method's differed from the measured ones by a median 59%, with one sign wrong, and 5 of 14 elements' signs were wrong too. For equal times the compounds' differed by 57%, with no sign wrong. With the phonons' own scattering they differed by 39%, with no sign wrong, in the 14 that gave a value. Most of the measurements are of films or were read off figures, and three doubtful ones were left out. Other studies of three of our worst misses, which we looked for only afterwards, differ from those used by up to tenfold and lie nearer to ours, so these figures may overstate our errors up to twofold."], "members": [{"member": "WAl12 (Im-3)", "note": "In HSE06 the program warned of a possible lower state, with a gap or unpaired spins, though true metals can get that warning too. None was searched for.", "r²SCAN": -5.74, "PBEsol": -5.6, "LAK": -5.63, "HSE06": -7.05, "r²SCAN with spin–orbit coupling": -6.48}, {"member": "Al5W (P6_322)", "r²SCAN": -3.66, "PBEsol": -3.71, "LAK": -3.84, "HSE06": -3.25, "r²SCAN with spin–orbit coupling": -3.59}, {"member": "WAl4 (Cm)", "note": "The mean Hall coefficient's sign depends on the scattering: r²SCAN's for equal paths is the opposite of that for equal times, and so may be wrong. In r²SCAN its ρλ differs 3.5-fold between directions, so a polycrystal's Hall coefficient can lie far from this mean.", "r²SCAN": 4.41, "PBEsol": 4.82, "LAK": 3.98, "HSE06": 3.45, "r²SCAN with spin–orbit coupling": 3.09}], "agreement": {"margin": 0.05, "all methods": {"on_each_member's_sign": {"agree": 3, "disagree": 0}, "on_each_pair's_order": {"agree": 3, "disagree": 0}}, "PBEsol against r²SCAN": {"on_each_member's_sign": {"agree": 3, "disagree": 0}, "on_each_pair's_order": {"agree": 3, "disagree": 0}, "mean_difference": 0.167, "mean_absolute_difference_as_percent_of_the_mean_size": 4.3, "mean_absolute_difference_in_changes_between_members_as_percent_of_their_mean_size": 4.5}, "LAK against r²SCAN": {"on_each_member's_sign": {"agree": 3, "disagree": 0}, "on_each_pair's_order": {"agree": 3, "disagree": 0}, "mean_difference": -0.167, "mean_absolute_difference_as_percent_of_the_mean_size": 5.2, "mean_absolute_difference_in_changes_between_members_as_percent_of_their_mean_size": 5.3}, "HSE06 against r²SCAN": {"on_each_member's_sign": {"agree": 3, "disagree": 0}, "on_each_pair's_order": {"agree": 3, "disagree": 0}, "mean_difference": -0.62, "mean_absolute_difference_as_percent_of_the_mean_size": 19.4, "mean_absolute_difference_in_changes_between_members_as_percent_of_their_mean_size": 16.9}, "r²SCAN with spin–orbit coupling against r²SCAN": {"on_each_member's_sign": {"agree": 3, "disagree": 0}, "on_each_pair's_order": {"agree": 3, "disagree": 0}, "mean_difference": -0.663, "mean_absolute_difference_as_percent_of_the_mean_size": 15.4, "mean_absolute_difference_in_changes_between_members_as_percent_of_their_mean_size": 13.7}}}, {"quantity": "the mean weak-field Hall coefficient at 295 K, for equal relaxation times, in 1e-10 m³/C", "methods_and_checks": ["Plane-wave PAW DFT, on perfect crystals at zero pressure, some of which may really be disordered, or stable only at another pressure or temperature. The main method is r²SCAN. Every method takes the main one's 0 K lattice. The transport is semiclassical, and the scattering isn't calculated: all states are assumed to have equal times. The mean is a third of the Hall tensor's trace, and is negative for electrons. Our Hall coefficients missed their lab check, which was fixed beforehand for equal paths. In 15 nonmagnetic compounds at room temperature, two of them silicides and none an aluminide, the main method's differed from the measured ones by a median 59%, with one sign wrong, and 5 of 14 elements' signs were wrong too. For equal times the compounds' differed by 57%, with no sign wrong. With the phonons' own scattering they differed by 39%, with no sign wrong, in the 14 that gave a value. Most of the measurements are of films or were read off figures, and three doubtful ones were left out. Other studies of three of our worst misses, which we looked for only afterwards, differ from those used by up to tenfold and lie nearer to ours, so these figures may overstate our errors up to twofold."], "members": [{"member": "WAl12 (Im-3)", "note": "In HSE06 the program warned of a possible lower state, with a gap or unpaired spins, though true metals can get that warning too. None was searched for.", "r²SCAN": -4.87, "PBEsol": -5.68, "LAK": -4.27, "HSE06": -5.4, "r²SCAN with spin–orbit coupling": -4.86}, {"member": "Al5W (P6_322)", "r²SCAN": -3.27, "PBEsol": -3.17, "LAK": -3.3, "HSE06": -3.07, "r²SCAN with spin–orbit coupling": -2.97}, {"member": "WAl4 (Cm)", "note": "The mean Hall coefficient's sign depends on the scattering: r²SCAN's for equal paths is the opposite of that for equal times, and so may be wrong. In r²SCAN its ρλ differs 3.5-fold between directions, so a polycrystal's Hall coefficient can lie far from this mean.", "r²SCAN": -4.63, "PBEsol": -4.79, "LAK": -5.42, "HSE06": -5.46, "r²SCAN with spin–orbit coupling": -4.02}], "agreement": {"margin": 0.05, "all methods": {"on_each_member's_sign": {"agree": 3, "disagree": 0}, "on_each_pair's_order": {"agree": 2, "disagree": 1}}, "PBEsol against r²SCAN": {"on_each_member's_sign": {"agree": 3, "disagree": 0}, "on_each_pair's_order": {"agree": 3, "disagree": 0}, "mean_difference": -0.29, "mean_absolute_difference_as_percent_of_the_mean_size": 8.4, "mean_absolute_difference_in_changes_between_members_as_percent_of_their_mean_size": 56.9}, "LAK against r²SCAN": {"on_each_member's_sign": {"agree": 3, "disagree": 0}, "on_each_pair's_order": {"agree": 2, "disagree": 1}, "mean_difference": -0.0733, "mean_absolute_difference_as_percent_of_the_mean_size": 11.1, "mean_absolute_difference_in_changes_between_members_as_percent_of_their_mean_size": 86.9}, "HSE06 against r²SCAN": {"on_each_member's_sign": {"agree": 3, "disagree": 0}, "on_each_pair's_order": {"agree": 2, "disagree": 1}, "mean_difference": -0.387, "mean_absolute_difference_as_percent_of_the_mean_size": 12.2, "mean_absolute_difference_in_changes_between_members_as_percent_of_their_mean_size": 64.4}, "r²SCAN with spin–orbit coupling against r²SCAN": {"on_each_member's_sign": {"agree": 3, "disagree": 0}, "on_each_pair's_order": {"agree": 3, "disagree": 0}, "mean_difference": 0.307, "mean_absolute_difference_as_percent_of_the_mean_size": 7.2, "mean_absolute_difference_in_changes_between_members_as_percent_of_their_mean_size": 37.5}}}, {"quantity": "the transverse magnetoresistance at 295 K, in 10 T and for a path of 10 nm, in %", "methods_and_checks": ["Plane-wave PAW DFT, on perfect crystals at zero pressure, some of which may really be disordered, or stable only at another pressure or temperature. The main method is r²SCAN. Every method takes the main one's 0 K lattice. The transport is semiclassical, and the scattering isn't calculated: all states are assumed to have equal paths. It's a mean over three axes at right angles, and has no lab check."], "members": [{"member": "WAl12 (Im-3)", "note": "In HSE06 the program warned of a possible lower state, with a gap or unpaired spins, though true metals can get that warning too. None was searched for.", "r²SCAN": 4.3, "PBEsol": 4.6, "LAK": 4.3, "HSE06": 4.4, "r²SCAN with spin–orbit coupling": 3.8}, {"member": "Al5W (P6_322)", "r²SCAN": 0.64, "PBEsol": 0.64, "LAK": 0.64, "HSE06": 0.65, "r²SCAN with spin–orbit coupling": 1.4}, {"member": "WAl4 (Cm)", "r²SCAN": 1.2, "PBEsol": 1.3, "LAK": 1.2, "HSE06": 0.98, "r²SCAN with spin–orbit coupling": 1.2}], "agreement": {"margin": 0.01, "all methods": {"on_each_member's_sign": {"agree": 3, "disagree": 0}, "on_each_pair's_order": {"agree": 2, "disagree": 1}}, "PBEsol against r²SCAN": {"on_each_member's_sign": {"agree": 3, "disagree": 0}, "on_each_pair's_order": {"agree": 3, "disagree": 0}, "mean_difference": 0.133, "mean_absolute_difference_as_percent_of_the_mean_size": 6.5, "mean_absolute_difference_in_changes_between_members_as_percent_of_their_mean_size": 8.2}, "LAK against r²SCAN": {"on_each_member's_sign": {"agree": 3, "disagree": 0}, "on_each_pair's_order": {"agree": 3, "disagree": 0}, "mean_difference": 0.0, "mean_absolute_difference_as_percent_of_the_mean_size": 0.0, "mean_absolute_difference_in_changes_between_members_as_percent_of_their_mean_size": 0.0}, "HSE06 against r²SCAN": {"on_each_member's_sign": {"agree": 3, "disagree": 0}, "on_each_pair's_order": {"agree": 3, "disagree": 0}, "mean_difference": -0.0367, "mean_absolute_difference_as_percent_of_the_mean_size": 5.4, "mean_absolute_difference_in_changes_between_members_as_percent_of_their_mean_size": 8.7}, "r²SCAN with spin–orbit coupling against r²SCAN": {"on_each_member's_sign": {"agree": 3, "disagree": 0}, "on_each_pair's_order": {"agree": 2, "disagree": 1}, "mean_difference": 0.0867, "mean_absolute_difference_as_percent_of_the_mean_size": 20.5, "mean_absolute_difference_in_changes_between_members_as_percent_of_their_mean_size": 34.4}}}]}